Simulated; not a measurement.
{"formula": "Ce2AcNpO8", "space_group": "Pmmm", "property": "relaxed structure and formation energy", "method": {"name": "r²SCAN", "program": "dft", "known_error": "On compounds of Pa to Cm in our tests, with or without rVV10, it missed over 50 measured formation enthalpies by 0.07 to 0.08 eV per atom and 147 volumes by 2.2% on average."}, "notes": ["A learned potential took the relaxation's first steps, and DFT finished it. No distortion of lower symmetry was looked for, except any that an order of spins or orbitals brings, so the crystal may be unstable against one.", "The values with spin–orbit coupling rest on a further run, with no atom moved and the spins started along c. All the others leave it out. With Pa to Cm we haven't tested the coupling's effect on the formation energy against measurement, and it can differ much between functionals and between programs.", "The hull is built from a list of measured and predicted phases of these elements, in the same method. Most of those were relaxed by a learned potential and then loosely by DFT, which in a few left the potential's cell as it was.", "In our tests the cohesive energies of Th to Cm missed by up to 1 eV per atom.", "A label such as O1 counts that element's sites, in the structure's order.", "The formation energy is relative to fcc Ce, fcc Ac, α-Np and O₂ molecules.", "Our list of phases has no other structure of this formula, so none was compared.", "A partly filled 5f shell has several states in r²SCAN, and a calculation can end in one that is up to 0.1 eV per atom above the lowest, with another gap and another ranking of the magnetic orders.", "The moments on neptunium are the spins alone, without the orbital moment, which opposes the spin and is usually as large or larger. The real moments on neptunium, and their order, may be quite different, or they may vanish.", "Actinium and neptunium have no stable isotopes, so this crystal is radioactive.", "Its gap is called direct or indirect in the zone of the magnetic cell, which is twice as large as the crystal's primitive cell and folds its bands. r²SCAN puts the filled 5f levels of neptunium too high and the empty ones too low, so the real gap may be much wider than r²SCAN's, as it was by 1.5 to 2 eV in our tests of three dioxides.", "With spin–orbit coupling a gap in r²SCAN is usually too narrow, so it needn't be nearer the real one than the gap without.", "r²SCAN can choose the wrong magnetic order, or give one to a crystal that really has none."], "structure": {"cell": {"a": 4.039, "b": 5.513, "c": 7.585}, "sites": [["Ce", "2q", 0, 0, 0.2567], ["Ac", "1f", 0.5, 0.5, 0], ["Np", "1h", 0.5, 0.5, 0.5], ["O", "2m", 0, 0.2287, 0], ["O", "2n", 0, 0.2602, 0.5], ["O", "4v", 0.5, 0.2478, 0.2808]], "relaxed_in": "r²SCAN", "before_relaxation": {"source": "a calculated one from the Alexandria database", "space_group": "P2/m", "cell": {"a": 5.54, "b": 4.021, "c": 7.667, "beta": 90.46}, "sites": [["Ce", "2m", 0.4963, 0, 0.255], ["Ac", "1b", 0, 0.5, 0], ["Np", "1f", 0, 0.5, 0.5], ["O", "2m", 0.2357, 0, 0.4949], ["O", "2m", 0.2711, 0, 0.9956], ["O", "2n", 0.2362, 0.5, 0.7156], ["O", "2n", 0.2655, 0.5, 0.2741]]}}, "values": {"formation_energy_eV_per_atom": -3.603, "energy_above_hull_meV_per_atom": 51, "cohesive_energy_eV_per_atom": 6.82, "band_gap_eV": 0.88, "gap_is_direct": true, "least_direct_gap_eV": 0.88, "density_g_per_cm3": 8.58, "volume_Å3_per_atom": 14.07, "magnetic_order": "antiferromagnetic", "kind_of_order_is_decided_in_this_method": true, "net_moment_μB_per_formula_unit": 0.0, "formation_energy_with_spin_orbit_eV_per_atom": -3.615, "band_gap_with_spin_orbit_eV": 0.71, "dimensions_of_bonding": 3, "is_polar": false, "nearest_neighbours_Å": {"Np–O": 2.17, "Ce–O": 2.32, "Ac–O": 2.51}, "neighbours": {"Ce": "8 O (2 at 2.32, 2 at 2.34 and 4 at 2.44 Å) [CeO₈ cube]", "Ac": "8 O (4 at 2.51 and 4 at 2.54 Å) [AcO₈ cube]", "Np": "8 O (4 at 2.17 and 4 at 2.41 Å) [NpO₈ cube]", "O1": "2 Ce at 2.32 Å and 2 Ac at 2.51 Å", "O2": "2 Ce at 2.34 Å and 2 Np at 2.41 Å", "O3": "1 Np at 2.17 Å, 2 Ce at 2.44 Å and 1 Ac at 2.54 Å"}, "shortest_distances_of_other_pairs_Å": {"Ce–Ce": 3.69, "Ac–Np": 3.79, "Ce–Np": 3.88, "Ce–Ac": 3.93}, "lowest_mixture_of_other_formulas": [{"formula": "CeO2", "space_group": "Fm-3m", "share_of_atoms": 0.5, "formation_energy_eV_per_atom": -3.718, "structure_is_from": "the Materials Project"}, {"formula": "AcNpO4", "space_group": "C2/c", "share_of_atoms": 0.5, "formation_energy_eV_per_atom": -3.589, "structure_is_from": "our own calculations"}], "energy_above_that_mixture_meV_per_atom": 51}, "notes_on_the_results": {"notes": ["The crystal's relaxation began in space group P2/m with 12 atoms in the primitive cell, and ended within 0.03 Å of the higher symmetry of space group Pmmm.", "Through its 8 O, Ce shares edges with 4 Ce, 4 Ac and 4 Np. Through its 8 O, Ac shares edges with 8 Ce, 2 Ac and 2 Np. Through its 8 O, Np shares edges with 8 Ce, 2 Ac and 2 Np."]}, "run_times": {"relaxation_and_ground_state": ["The learned potential PET-OMat, first guess at the structure, which DFT may not use (12 atoms): 10 s on 4 vCPUs (AMD EPYC).", "r²SCAN single point, 7 runs (12 atoms): from 34 s (72 k-points, light settings) to 77 s (72 k-points, spin-polarised, light settings) on 4 vCPUs (Intel Xeon), summing to 7.8 min.", "r²SCAN single point, 16 runs (spin-polarised): from 12 s to 79 s (both of those: 24 atoms, 36 k-points, light settings) on 16 vCPUs, summing to 11 min.", "r²SCAN relaxation, 5 runs (spin-polarised): from 62 s (12 atoms, 256 k-points, 2 steps) to 4.7 min (12 atoms, 120 k-points, 18 steps) on 16 vCPUs (Intel Xeon), summing to 13 min.", "r²SCAN single point with band energies, 3 runs (24 atoms, spin-polarised): from 31 s (36 k-points, bands at 13 k-points) to 3.4 min (128 k-points, bands at 107 k-points) on 16 vCPUs (Intel Xeon), summing to 5.9 min.", "r²SCAN+SOC single point with band energies, 2 runs (24 atoms, 36 k-points): 6.0 min (bands at 13 k-points) and 26 min (with a search for the band edges over many further k-points) on 16 vCPUs (Intel Xeon).", "Together these used 17 vCPU-hours."]}}